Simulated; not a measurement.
{"formula": "LiWMoO3(PO4)2", "space_group": "Cm", "property": "relaxed structure and formation energy", "method": {"name": "r²SCAN+U (U = 3 eV on W and 2.7 eV on Mo)", "program": "dft", "known_error": "On oxides and halides with a U in our tests, it missed measured formation enthalpies by 0.03 eV per atom and volumes by 1% on average. Its competing phases and elements may have used any of our builds. Put on one zero, their energies agreed within 0.13 meV per atom in nine of ten, but about one magnetic run in fifty ended in another state."}, "notes": ["A learned potential took the relaxation's first steps, and DFT finished it. No distortion of lower symmetry was looked for, except any that an order of spins or orbitals brings, so the crystal may be unstable against one.", "The values with spin–orbit coupling rest on a further run, with no atom moved and the spins started along c. All the others leave it out.", "The hull is built from a list of measured and predicted phases of these elements, in the same method. Most of those were relaxed by a learned potential and then loosely by DFT, which in a few left the potential's cell as it was.", "The energies of the metals with a U, and of O₂, F₂ and Cl₂, each have a shift that is fitted to measured formation enthalpies.", "A label such as P1 counts that element's sites, in the structure's order.", "The formation energy is relative to bcc Li, W's fitted energy, Mo's fitted energy, black P (measured enthalpies usually start from red P or else from white P, which lies higher) and O₂'s fitted energy.", "Our list of phases has no other structure of this formula, so none was compared.", "The relaxed crystal is itself among the listed phases, one from the Materials Project.", "Its gap is called direct or indirect in the zone of the magnetic cell, which is twice as large as the crystal's primitive cell and folds its bands.", "The formation energy isn't corrected for spin–orbit coupling.", "The gap in r²SCAN+U may be too narrow, but a U on Mo or W can also open a gap in a crystal that is really a metal.", "r²SCAN+U can choose the wrong magnetic order, or give one to a crystal that really has none.", "A U can give moments to a compound with one d electron that really has none, as it does the metal SrVO₃, and VO₂, whose ions really pair."], "caution": "Some of these results are doubtful; see the notes after them.", "values": {"formation_energy_eV_per_atom": -2.337, "energy_above_hull_meV_per_atom": 0, "band_gap_eV": 2.44, "gap_is_direct": false, "least_direct_gap_eV": 2.64, "density_g_per_cm3": 4.41, "volume_Å3_per_atom": 12.35, "magnetic_order": "antiferromagnetic", "kind_of_order_is_decided_in_this_method": true, "net_moment_μB_per_formula_unit": 0.0, "band_gap_with_spin_orbit_eV": 2.4, "dimensions_of_bonding": 3, "is_polar": true, "nearest_neighbours_Å": {"P–O": 1.5, "Mo–O": 1.68, "W–O": 1.71, "Li–O": 1.92}, "neighbours": {"Li": "6 O (4 at 1.92 to 2.15 and 2 at 2.43 Å)", "W": "6 O at 1.71 to 2.15 Å [WO₆ octahedron, uneven bonds, angles 82 to 98°]", "Mo": "6 O (1 at 1.68 and 5 at 1.99 to 2.12 Å) [MoO₆ octahedron, uneven bonds, angles 80 to 101°]", "P1 and P2": "4 O at 1.50 to 1.55 Å", "O1": "1 W at 1.71 Å and 1 Li at 1.92 Å", "O2 and O5": "1 P at 1.50 to 1.54 Å and 1 W at 2.00 to 2.15 Å (P–O–W 151 to 163°)", "O3 and O6": "1 P at 1.51 to 1.52 Å and 1 Mo at 1.99 to 2.12 Å (P–O–Mo 146 to 167°)", "O4": "1 W at 1.79 Å and 1 Mo at 2.00 Å (W–O–Mo 180°)", "O7": "1 Mo at 1.68 Å and 1 Li at 1.93 Å", "O8": "1 P at 1.55 Å, 1 Mo at 2.01 Å and 1 Li at 2.15 Å", "O9": "1 P at 1.55 Å, 1 W at 1.98 Å (P–O–W 143°) and 1 Li at 2.43 Å"}, "shortest_distances_of_other_pairs_Å": {"Li–W": 3.59, "Li–Mo": 3.61, "W–Mo": 3.79}, "lowest_mixture_of_other_formulas": [{"formula": "MoO(PO4)", "space_group": "P4/n", "share_of_atoms": 0.438, "formation_energy_eV_per_atom": -2.251, "structure_is_from": "the Materials Project"}, {"formula": "W2O3(PO4)2", "space_group": "Pnma", "share_of_atoms": 0.234, "formation_energy_eV_per_atom": -2.304, "structure_is_from": "the Materials Project"}, {"formula": "Li4P2O7", "space_group": "P2_1/c", "share_of_atoms": 0.203, "formation_energy_eV_per_atom": -2.622, "structure_is_from": "the Materials Project"}, {"formula": "WO3", "space_group": "Pbcn", "share_of_atoms": 0.125, "formation_energy_eV_per_atom": -2.2, "structure_is_from": "the Materials Project"}], "energy_above_that_mixture_meV_per_atom": -5}, "structure": {"cell": {"a": 8.18, "b": 6.383, "c": 7.75, "beta": 102.42}, "sites": [["Li", "2a", 0, 0, 0], ["W", "2a", 0.3348, 0, 0.7672], ["Mo", "2a", 0.6448, 0, 0.208], ["P", "2a", 0.2361, 0, 0.3134], ["P", "2a", 0.7401, 0, 0.6527], ["O", "2a", 0.1539, 0, 0.845], ["O", "2a", 0.2264, 0, 0.51], ["O", "2a", 0.4158, 0, 0.2949], ["O", "2a", 0.4811, 0, 0.9752], ["O", "2a", 0.5596, 0, 0.6658], ["O", "2a", 0.7613, 0, 0.462], ["O", "2a", 0.8093, 0, 0.1097], ["O", "4b", 0.1334, 0.185, 0.2171], ["O", "4b", 0.3378, 0.3095, 0.7491]], "relaxed_in": "r²SCAN+U (U = 3 eV on W and 2.7 eV on Mo)", "before_relaxation": {"source": "a calculated one from the Materials Project", "space_group": "Cm", "cell": {"a": 8.299, "b": 6.475, "c": 7.88, "beta": 102.4}, "sites": [["Li", "2a", 0, 0, 0], ["W", "2a", 0.3457, 0, 0.7755], ["Mo", "2a", 0.6495, 0, 0.221], ["P", "2a", 0.2428, 0, 0.3235], ["P", "2a", 0.7483, 0, 0.6646], ["O", "2a", 0.1641, 0, 0.8551], ["O", "2a", 0.2362, 0, 0.5203], ["O", "2a", 0.4218, 0, 0.3064], ["O", "2a", 0.4908, 0, 0.9863], ["O", "2a", 0.5695, 0, 0.6812], ["O", "2a", 0.7648, 0, 0.4754], ["O", "2a", 0.8187, 0, 0.1271], ["O", "4b", 0.1404, 0.1839, 0.2295], ["O", "4b", 0.3475, 0.3118, 0.7602]]}}, "notes_on_the_results": {"notes": ["Through its 6 O, Li shares edges with 2 P, and corners with 3 W and 3 Mo. Through its 6 O, W shares corners with 3 Li, 1 Mo and 4 P. Through its 6 O, Mo shares corners with 3 Li, 1 W and 4 P. Through its 4 O, P1 shares an edge with 1 Li, and corners with 1 W and 3 Mo. Through its 4 O, P2 shares an edge with 1 Li, and corners with 3 W and 1 Mo.", "Occupations of the d shells' natural orbitals, out of 1 for each spin, with U = 2.7 eV on Mo and 3 eV on W: W, majority 0.39, 0.37 × 2, 0.35, 0.34 and minority 0.39, 0.37, 0.35, 0.34, 0.29; Mo, majority 0.95, 0.40, 0.38, 0.36, 0.32 and minority 0.38, 0.33, 0.31, 0.30, 0.16.", "The electrons with a U may settle in several states, and this is the lowest that a search found in this cell."]}, "run_times": {"relaxation_and_ground_state": ["The learned potential PET-MAD, first guess at the structure, which DFT may not use (16 atoms): 13 s on 4 vCPUs (Intel Xeon).", "r²SCAN+U single point, 10 runs: from 9 s (16 atoms, 48 k-points, light settings) to 53 s (32 atoms, 15 k-points, spin-polarised, light settings) on 4 vCPUs (Intel Xeon), summing to 3.5 min.", "r²SCAN+U single point, 7 runs (spin-polarised): from 6 s (32 atoms, 24 k-points, light settings) to 45 s (32 atoms, 98 k-points) on 16 vCPUs, summing to 2.4 min.", "r²SCAN+U search for the lowest filling of the orbitals, 2 runs (spin-polarised, light settings): 8 s (16 atoms, 16 k-points) and 44 s (32 atoms, 9 k-points) on 4 vCPUs (Intel Xeon).", "r²SCAN+U relaxation (16 atoms, 48 k-points, spin-polarised, 8 steps): 63 s on 4 vCPUs (Intel Xeon 6975P-C).", "r²SCAN+U single point with band energies (32 atoms, 98 k-points, bands at 80 k-points, spin-polarised): 64 s on 16 vCPUs (Intel Xeon 6975P-C).", "r²SCAN+U single point with band energies, 3 runs (32 atoms, spin-polarised): from 92 s (98 k-points, bands at 15 k-points) to 2.7 min (98 k-points, bands at 49 k-points) on 4 vCPUs (Intel Xeon), summing to 5.8 min.", "r²SCAN+U+SOC single point with band energies (32 atoms, 15 k-points, bands at 11 k-points): 48 s on 16 vCPUs (Intel Xeon Platinum 8488C).", "Together these used 1.9 vCPU-hours."]}}